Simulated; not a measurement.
{"material": "amorphous Mg₀.₆Al₀.₄O₁.₂ on 4H-SiC", "family": "amorphous insulators on GaN and silicon carbide", "design": {"channel": "4H-SiC", "host": "Mg", "guest": "Al", "share": 0.4, "nitrogen": 0}, "what": "one periodic stack of amorphous Mg₀.₆Al₀.₄O₁.₂ and 4H-SiC(0001), with two interfaces", "formula": "Al22Mg33C120H24O78Si120", "method": "Quenched from the melt with the learned potential PET-MAD, and partly relaxed in r²SCAN with the channel's inner planes held. The barriers use this stack's line-up, HSE06 edges for the channel, and dielectric-dependent PBE0 edges for the vibrating glass. The channel is two mirrored halves, whose backs are capped with hydrogen and face each other across a gap.", "check_against_measurements": {"summary": "Barriers for holes were compared with 18 photoemission values from three groups, mostly of simple oxides on GaN. A change of insulator within one group's values was 0.63 eV off, against 1.03 eV for predicting no change, but among the metal oxides alone it was hardly better than predicting no change. Barriers for electrons failed the same check (1.6 eV off, no better than no change), and oxynitrides, the interface's own dipole and the other properties are unchecked.", "properties": {"barrier for holes": {"bar": "missed, with an error in a change of 0.63 eV, where 0.5 was allowed and predicting no change gives 1.03", "least_change_taken_as_resolved": "0.65 eV"}}, "failed": {"barrier for electrons": "an error in a change of 1.63 eV, against a bar of 0.50 and 1.60 for predicting no change"}}, "known_limit": "Against 12 measured cases on GaN and SiC, ten of this method's conduction edges were within about 0.8 eV, as often high as low. MgO's was about 3 eV too low, and that of an oxide of Al and Ti 1.5 eV too high. So a change in the barrier for electrons between insulators was no better than predicting none.", "caveats": ["By our own rule, a cell is partly crystallised if its cations' strongest Bragg peak is over half a perfect crystal's. Glassy ones have 0.15 to 0.4 of it, and some lie between.", "The hybrid's gaps of these glasses can miss those of real films by about 2 eV either way. Silica's is 9.9 eV against a measured 8.9 (Afanas'ev and Stesmans, 2000), and MgO's barriers on GaN are 2.3 eV for holes and 0.1 for electrons, against a measured 1.2 and 2.8 (Supardan and colleagues, 2019)."], "why_null": "On GaN, this method put the conduction edge about 3 eV too low for MgO, and 1.5 eV too high for an oxide of Al and Ti, so it gives no barrier for electrons for insulators like those.", "quench_ps": 13.8, "partly_crystallised": false, "strongest_bragg_peak_of_the_cations": 0.487, "barriers_ev": {"electrons": null, "holes": 2.567}, "r2scan_gap_at_one_k_point_ev": 2.737, "largest_force_left_ev_angstrom": 0.116, "structure_from_learned_potential": {"lattice_angstrom": [[9.228, 5.328, 0.0], [-9.228, 5.328, 0.0], [0.0, 0.0, 44.952]], "sites_fractional": [["Si", 0.002, 0.5024, 0.6095], ["Si", 0.1648, 0.8322, 0.6106], ["Si", 0.0003, 0.001, 0.6101], ["Si", 0.1666, 0.3346, 0.6095], ["Si", 0.3327, 0.668, 0.6088], ["Si", 0.3328, 0.1669, 0.6102], ["Si", 0.4991, 0.5006, 0.6097], ["Si", 0.6637, 0.8326, 0.609], ["Si", 0.4981, 0.998, 0.6093], ["Si", 0.6661, 0.3328, 0.6097], ["Si", 0.8335, 0.6677, 0.6106], ["Si", 0.8334, 0.1674, 0.6091], ["C", 0.1665, 0.6683, 0.5956], ["C", 0.3313, 0.9994, 0.5964], ["C", 0.1668, 0.1675, 0.596], ["C", 0.333, 0.501, 0.5956], ["C", 0.4987, 0.8332, 0.595], ["C", 0.4994, 0.3334, 0.5961], ["C", 0.6668, 0.6667, 0.596], ["C", 0.8329, 0.9996, 0.5959], ["C", 0.6653, 0.1659, 0.5958], ["C", 0.8334, 0.5006, 0.5964], ["C", 0.9999, 0.8338, 0.5964], ["C", 0.0001, 0.3347, 0.5956], ["Si", 0.1665, 0.6671, 0.5535], ["Si", 0.3327, 0.9998, 0.5539], ["Si", 0.1667, 0.1667, 0.5538], ["Si", 0.3333, 0.5001, 0.5535], ["Si", 0.4998, 0.8333, 0.5532], ["Si", 0.4997, 0.3332, 0.5538], ["Si", 0.6668, 0.6666, 0.5537], ["Si", 0.8333, 0.9999, 0.5536], ["Si", 0.6663, 0.1665, 0.5536], ["Si", 0.8332, 0.5001, 0.5539], ["Si", 1.0, 0.8334, 0.5539], ["Si", 0.0, 0.3336, 0.5535], ["C", 0.1667, 0.5, 0.5397], ["C", 0.3333, 0.8333, 0.5397], ["C", 0.1667, 1.0, 0.5397], ["C", 0.3333, 0.3333, 0.5397], ["C", 0.5, 0.6667, 0.5397], ["C", 0.5, 0.1667, 0.5397], ["C", 0.6667, 0.5, 0.5397], ["C", 0.8333, 0.8333, 0.5397], ["C", 0.6667, 1.0, 0.5397], ["C", 0.8333, 0.3333, 0.5397], ["C", 0.0, 0.6667, 0.5397], ["C", 0.0, 0.1667, 0.5397], ["Si", 0.1667, 0.5, 0.4976], ["Si", 0.3333, 0.8333, 0.4976], ["Si", 0.1667, 1.0, 0.4976], ["Si", 0.3333, 0.3333, 0.4976], ["Si", 0.5, 0.6667, 0.4976], ["Si", 0.5, 0.1667, 0.4976], ["Si", 0.6667, 0.5, 0.4976], ["Si", 0.8333, 0.8333, 0.4976], ["Si", 0.6667, 1.0, 0.4976], ["Si", 0.8333, 0.3333, 0.4976], ["Si", 0.0, 0.6667, 0.4976], ["Si", 0.0, 0.1667, 0.4976], ["C", 0.1667, 0.6667, 0.4836], ["C", 0.3333, 0.0, 0.4836], ["C", 0.1667, 0.1667, 0.4836], ["C", 0.3333, 0.5, 0.4836], ["C", 0.5, 0.8333, 0.4836], ["C", 0.5, 0.3333, 0.4836], ["C", 0.6667, 0.6667, 0.4836], ["C", 0.8333, 0.0, 0.4836], ["C", 0.6667, 0.1667, 0.4836], ["C", 0.8333, 0.5, 0.4836], ["C", 0.0, 0.8333, 0.4836], ["C", 0.0, 0.3333, 0.4836], ["Si", 0.1667, 0.6667, 0.4416], ["Si", 0.3333, 0.0, 0.4416], ["Si", 0.1667, 0.1667, 0.4416], ["Si", 0.3333, 0.5, 0.4416], ["Si", 0.5, 0.8333, 0.4416], ["Si", 0.5, 0.3333, 0.4416], ["Si", 0.6667, 0.6667, 0.4416], ["Si", 0.8333, 0.0, 0.4416], ["Si", 0.6667, 0.1667, 0.4416], ["Si", 0.8333, 0.5, 0.4416], ["Si", 0.0, 0.8333, 0.4416], ["Si", 0.0, 0.3333, 0.4416], ["C", 1.0, 0.5, 0.4277], ["C", 0.1667, 0.8333, 0.4277], ["C", 0.0, 0.0, 0.4277], ["C", 0.1667, 0.3333, 0.4277], ["C", 0.3333, 0.6667, 0.4277], ["C", 0.3333, 0.1667, 0.4277], ["C", 0.5, 0.5, 0.4277], ["C", 0.6667, 0.8333, 0.4277], ["C", 0.5, 1.0, 0.4277], ["C", 0.6667, 0.3333, 0.4277], ["C", 0.8333, 0.6667, 0.4277], ["C", 0.8333, 0.1667, 0.4277], ["Si", 1.0, 0.5, 0.3856], ["Si", 0.1667, 0.8333, 0.3856], ["Si", 0.0, 0.0, 0.3856], ["Si", 0.1667, 0.3333, 0.3856], ["Si", 0.3333, 0.6667, 0.3856], ["Si", 0.3333, 0.1667, 0.3856], ["Si", 0.5, 0.5, 0.3856], ["Si", 0.6667, 0.8333, 0.3856], ["Si", 0.5, 1.0, 0.3856], ["Si", 0.6667, 0.3333, 0.3856], ["Si", 0.8333, 0.6667, 0.3856], ["Si", 0.8333, 0.1667, 0.3856], ["C", 0.1667, 0.6667, 0.3716], ["C", 0.3333, 0.0, 0.3716], ["C", 0.1667, 0.1667, 0.3716], ["C", 0.3333, 0.5, 0.3716], ["C", 0.5, 0.8333, 0.3716], ["C", 0.5, 0.3333, 0.3716], ["C", 0.6667, 0.6667, 0.3716], ["C", 0.8333, 0.0, 0.3716], ["C", 0.6667, 0.1667, 0.3716], ["C", 0.8333, 0.5, 0.3716], ["C", 0.0, 0.8333, 0.3716], ["C", 0.0, 0.3333, 0.3716], ["H", 0.1667, 0.6667, 0.3477], ["H", 0.3333, 0.0, 0.3477], ["H", 0.1667, 0.1667, 0.3477], ["H", 0.3333, 0.5, 0.3477], ["H", 0.5, 0.8333, 0.3477], ["H", 0.5, 0.3333, 0.3477], ["H", 0.6667, 0.6667, 0.3477], ["H", 0.8333, 0.0, 0.3477], ["H", 0.6667, 0.1667, 0.3477], ["H", 0.8333, 0.5, 0.3477], ["H", 0.0, 0.8333, 0.3477], ["H", 0.0, 0.3333, 0.3477], ["Si", 0.9985, 0.5056, 0.9993], ["Si", 0.1704, 0.843, 0.0006], ["Si", 0.9952, 0.9984, 0.0009], ["Si", 0.1679, 0.3369, 0.0016], ["Si", 0.3355, 0.6693, 1.0], ["Si", 0.3321, 0.1708, 0.0025], ["Si", 0.4949, 0.5018, 0.0003], ["Si", 0.6641, 0.8382, 0.0004], ["Si", 0.5022, 0.0049, 0.0011], ["Si", 0.6624, 0.3406, 0.9994], ["Si", 0.8294, 0.6721, 0.9979], ["Si", 0.8319, 0.1748, 0.9991], ["C", 0.1671, 0.6718, 0.0129], ["C", 0.3356, 0.0055, 0.0148], ["C", 0.163, 0.1664, 0.0147], ["C", 0.332, 0.5033, 0.015], ["C", 0.4992, 0.837, 0.0143], ["C", 0.4976, 0.3374, 0.0147], ["C", 0.6638, 0.6699, 0.0133], ["C", 0.8313, 0.006, 0.0137], ["C", 0.6669, 0.1736, 0.0135], ["C", 0.832, 0.5059, 0.0129], ["C", 0.9987, 0.8339, 0.0135], ["C", 0.9995, 0.3383, 0.0132], ["Si", 0.1665, 0.6673, 0.0557], ["Si", 0.3338, 0.0008, 0.0567], ["Si", 0.1658, 0.1663, 0.0566], ["Si", 0.3334, 0.5007, 0.0565], ["Si", 0.5, 0.8338, 0.0563], ["Si", 0.5, 0.3342, 0.0565], ["Si", 0.6663, 0.667, 0.0557], ["Si", 0.8328, 0.0013, 0.056], ["Si", 0.6671, 0.1681, 0.0559], ["Si", 0.8331, 0.5014, 0.0555], ["Si", 0.9994, 0.8327, 0.0559], ["Si", 0.9995, 0.334, 0.0559], ["C", 0.1667, 0.5, 0.0699], ["C", 0.3333, 0.8333, 0.0699], ["C", 0.1667, 1.0, 0.0699], ["C", 0.3333, 0.3333, 0.0699], ["C", 0.5, 0.6667, 0.0699], ["C", 0.5, 0.1667, 0.0699], ["C", 0.6667, 0.5, 0.0699], ["C", 0.8333, 0.8333, 0.0699], ["C", 0.6667, 1.0, 0.0699], ["C", 0.8333, 0.3333, 0.0699], ["C", 0.0, 0.6667, 0.0699], ["C", 0.0, 0.1667, 0.0699], ["Si", 0.1667, 0.5, 0.112], ["Si", 0.3333, 0.8333, 0.112], ["Si", 0.1667, 1.0, 0.112], ["Si", 0.3333, 0.3333, 0.112], ["Si", 0.5, 0.6667, 0.112], ["Si", 0.5, 0.1667, 0.112], ["Si", 0.6667, 0.5, 0.112], ["Si", 0.8333, 0.8333, 0.112], ["Si", 0.6667, 1.0, 0.112], ["Si", 0.8333, 0.3333, 0.112], ["Si", 0.0, 0.6667, 0.112], ["Si", 0.0, 0.1667, 0.112], ["C", 0.1667, 0.6667, 0.1261], ["C", 0.3333, 0.0, 0.1261], ["C", 0.1667, 0.1667, 0.1261], ["C", 0.3333, 0.5, 0.1261], ["C", 0.5, 0.8333, 0.1261], ["C", 0.5, 0.3333, 0.1261], ["C", 0.6667, 0.6667, 0.1261], ["C", 0.8333, 0.0, 0.1261], ["C", 0.6667, 0.1667, 0.1261], ["C", 0.8333, 0.5, 0.1261], ["C", 0.0, 0.8333, 0.1261], ["C", 0.0, 0.3333, 0.1261], ["Si", 0.1667, 0.6667, 0.168], ["Si", 0.3333, 0.0, 0.168], ["Si", 0.1667, 0.1667, 0.168], ["Si", 0.3333, 0.5, 0.168], ["Si", 0.5, 0.8333, 0.168], ["Si", 0.5, 0.3333, 0.168], ["Si", 0.6667, 0.6667, 0.168], ["Si", 0.8333, 0.0, 0.168], ["Si", 0.6667, 0.1667, 0.168], ["Si", 0.8333, 0.5, 0.168], ["Si", 0.0, 0.8333, 0.168], ["Si", 0.0, 0.3333, 0.168], ["C", 1.0, 0.5, 0.1819], ["C", 0.1667, 0.8333, 0.1819], ["C", 0.0, 0.0, 0.1819], ["C", 0.1667, 0.3333, 0.1819], ["C", 0.3333, 0.6667, 0.1819], ["C", 0.3333, 0.1667, 0.1819], ["C", 0.5, 0.5, 0.1819], ["C", 0.6667, 0.8333, 0.1819], ["C", 0.5, 1.0, 0.1819], ["C", 0.6667, 0.3333, 0.1819], ["C", 0.8333, 0.6667, 0.1819], ["C", 0.8333, 0.1667, 0.1819], ["Si", 1.0, 0.5, 0.224], ["Si", 0.1667, 0.8333, 0.224], ["Si", 0.0, 0.0, 0.224], ["Si", 0.1667, 0.3333, 0.224], ["Si", 0.3333, 0.6667, 0.224], ["Si", 0.3333, 0.1667, 0.224], ["Si", 0.5, 0.5, 0.224], ["Si", 0.6667, 0.8333, 0.224], ["Si", 0.5, 1.0, 0.224], ["Si", 0.6667, 0.3333, 0.224], ["Si", 0.8333, 0.6667, 0.224], ["Si", 0.8333, 0.1667, 0.224], ["C", 0.1667, 0.6667, 0.2381], ["C", 0.3333, 0.0, 0.2381], ["C", 0.1667, 0.1667, 0.2381], ["C", 0.3333, 0.5, 0.2381], ["C", 0.5, 0.8333, 0.2381], ["C", 0.5, 0.3333, 0.2381], ["C", 0.6667, 0.6667, 0.2381], ["C", 0.8333, 0.0, 0.2381], ["C", 0.6667, 0.1667, 0.2381], ["C", 0.8333, 0.5, 0.2381], ["C", 0.0, 0.8333, 0.2381], ["C", 0.0, 0.3333, 0.2381], ["H", 0.1667, 0.6667, 0.2619], ["H", 0.3333, 0.0, 0.2619], ["H", 0.1667, 0.1667, 0.2619], ["H", 0.3333, 0.5, 0.2619], ["H", 0.5, 0.8333, 0.2619], ["H", 0.5, 0.3333, 0.2619], ["H", 0.6667, 0.6667, 0.2619], ["H", 0.8333, 0.0, 0.2619], ["H", 0.6667, 0.1667, 0.2619], ["H", 0.8333, 0.5, 0.2619], ["H", 0.0, 0.8333, 0.2619], ["H", 0.0, 0.3333, 0.2619], ["O", 0.7498, 0.8584, 0.7998], ["O", 0.6529, 0.9888, 0.6904], ["Al", 0.4981, 0.8359, 0.6707], ["O", 0.1038, 0.7308, 0.8083], ["Al", 0.8547, 0.4719, 0.8712], ["Al", 0.678, 0.8313, 0.8822], ["Mg", 0.0242, 0.3655, 0.8367], ["O", 0.8327, 0.1875, 0.9612], ["O", 0.1744, 0.0316, 0.7001], ["O", 0.4944, 0.9887, 0.646], ["Mg", 0.1632, 0.8472, 0.7632], ["Mg", 0.8055, 0.3285, 0.7752], ["O", 0.8402, 0.8551, 0.6962], ["Al", 0.8137, 0.845, 0.9419], ["Mg", 0.4986, 0.3347, 0.6696], ["O", 0.6486, 0.2983, 0.8037], ["Al", 0.668, 0.1993, 0.8323], ["Mg", 0.6449, 0.5208, 0.9329], ["O", 0.0092, 0.3589, 0.7417], ["Al", 0.2788, 0.3437, 0.8883], ["O", 0.8459, 0.4865, 0.747], ["Mg", 0.6629, 0.162, 0.6706], ["Mg", 0.4906, 0.316, 0.7873], ["O", 0.2108, 0.9367, 0.8562], ["Mg", 0.508, 0.2602, 0.8911], ["Mg", 0.6688, 0.3576, 0.725], ["O", 0.3373, 0.03, 0.7485], ["O", 0.3108, 0.5261, 0.8968], ["O", 0.4446, 0.3797, 0.9134], ["Al", 0.0071, 0.532, 0.7283], ["Al", 0.8496, 0.1958, 0.7247], ["O", 0.9771, 0.9831, 0.9647], ["Mg", 0.1752, 0.5855, 0.7885], ["O", 0.1709, 0.5136, 0.695], ["O", 0.5025, 0.8845, 0.7429], ["Mg", 0.0075, 0.1617, 0.9447], ["O", 0.8231, 0.5745, 0.8452], ["Mg", 0.4504, 0.6905, 0.9268], ["Al", 0.3236, 0.3172, 0.9447], ["O", 0.855, 0.0078, 0.9189], ["Mg", 0.3245, 0.9945, 0.6741], ["O", 0.1677, 0.3382, 0.6461], ["Al", 0.8107, 0.7835, 0.7722], ["O", 0.6646, 0.3297, 0.6465], ["Mg", 0.6736, 0.6727, 0.6726], ["O", 0.4808, 0.3283, 0.7444], ["O", 0.0573, 0.5841, 0.8681], ["O", 0.8284, 0.9646, 0.8598], ["O", 0.1722, 0.1951, 0.7486], ["O", 0.8351, 0.6692, 0.6474], ["O", 0.3255, 0.5133, 0.7453], ["O", 0.4764, 0.4847, 0.9639], ["O", 0.5021, 0.6855, 0.6939], ["O", 0.6526, 0.8303, 0.6456], ["O", 0.0105, 0.1405, 0.8088], ["Mg", 0.8204, 0.3693, 0.942], ["Mg", 0.4127, 0.9318, 0.8857], ["Al", 0.1738, 0.3567, 0.7267], ["O", 0.332, 0.1687, 0.9648], ["Mg", 0.8293, 0.0011, 0.6689], ["O", 0.2397, 0.508, 0.8247], ["Mg", 0.9998, 0.3393, 0.6703], ["O", 0.1692, 0.2157, 0.9164], ["Al", 0.5016, 0.0445, 0.7322], ["O", 0.7542, 0.426, 0.9049], ["O", 0.1592, 0.6684, 0.7498], ["O", 0.3158, 0.3376, 0.6993], ["O", 0.8048, 0.6435, 0.7926], ["O", 0.0137, 0.6462, 0.6953], ["O", 0.3329, 0.1663, 0.6471], ["Al", 0.2274, 0.6208, 0.8842], ["O", 0.825, 0.0329, 0.7433], ["O", 0.3252, 0.7554, 0.8547], ["Mg", 0.6115, 0.9246, 0.7811], ["O", 0.1609, 0.8233, 0.6479], ["O", 0.338, 0.6684, 0.9639], ["O", 0.4902, 0.1507, 0.6994], ["O", 0.8366, 0.1702, 0.6455], ["O", 0.8225, 0.3046, 0.856], ["Al", 0.3281, 0.1093, 0.8423], ["Mg", 0.3366, 0.697, 0.726], ["Mg", 0.6702, 0.0076, 0.9377], ["O", 0.3319, 0.8161, 0.6903], ["Mg", 0.4726, 0.6019, 0.7761], ["O", 0.6818, 0.1828, 0.7441], ["O", 0.3557, 0.2681, 0.8616], ["O", 0.8285, 0.3186, 0.6955], ["Mg", 0.9898, 0.0182, 0.7243], ["O", 0.9993, 0.5113, 0.9623], ["O", 0.1778, 0.3258, 0.9655], ["Al", 0.8333, 0.014, 0.8219], ["O", 0.0096, 0.9161, 0.7663], ["O", 0.1985, 0.8663, 0.9637], ["Mg", 0.9967, 0.8305, 0.676], ["Mg", 0.5069, 0.5106, 0.7231], ["Mg", 0.6702, 0.6204, 0.8272], ["O", 0.4357, 0.7427, 0.7968], ["Mg", 0.1644, 0.1743, 0.6711], ["O", 0.2677, 0.7495, 0.9113], ["Al", 0.4102, 0.6743, 0.8326], ["Mg", 0.3346, 0.5071, 0.6705], ["Mg", 0.2816, 0.3434, 0.827], ["O", 0.0055, 0.1918, 0.6987], ["O", 0.5672, 0.7042, 0.853], ["O", 0.6919, 0.7218, 0.9126], ["Mg", 0.8292, 0.4998, 0.6725], ["O", 0.7085, 0.0759, 0.8144], ["O", 0.0021, 0.0041, 0.6468], ["O", 0.4959, 0.5004, 0.6463], ["O", 0.4161, 0.0774, 0.9125], ["Al", 0.1103, 0.0992, 0.7835], ["O", 0.5648, 0.8853, 0.9021], ["O", 0.1204, 0.288, 0.8635], ["Mg", 0.6663, 0.8581, 0.7218], ["O", 0.6662, 0.8472, 0.9635], ["O", 0.502, 0.0095, 0.9642], ["O", 0.6599, 0.3549, 0.9634], ["Al", 0.3185, 0.1719, 0.7274], ["O", 0.4795, 0.4774, 0.8075], ["O", 0.5018, 0.1258, 0.8533], ["O", 0.6488, 0.698, 0.7498], ["O", 0.3324, 0.6736, 0.6458], ["O", 0.2781, 0.1556, 0.8063], ["O", 0.0135, 0.5121, 0.6463], ["Al", 0.1624, 0.764, 0.8451], ["Mg", 0.9919, 0.1038, 0.8845], ["Al", 0.1666, 0.666, 0.6721], ["O", 0.65, 0.4906, 0.6949], ["Al", 0.3565, 0.0259, 0.9478], ["O", 0.9627, 0.4515, 0.8036], ["Mg", 0.1744, 0.6829, 0.948], ["Al", 0.9106, 0.5851, 0.8095], ["O", 0.8153, 0.6869, 0.9612]]}, "structure_after_r2scan": {"lattice_angstrom": [[9.228, 5.328, 0.0], [-9.228, 5.328, 0.0], [0.0, 0.0, 44.952]], "sites_fractional": [["Si", 0.0019, 0.4994, 0.6094], ["Si", 0.165, 0.8293, 0.6104], ["Si", 0.0004, 0.9975, 0.61], ["Si", 0.1662, 0.3316, 0.6095], ["Si", 0.3325, 0.6652, 0.6088], ["Si", 0.3326, 0.1642, 0.6102], ["Si", 0.4988, 0.4977, 0.6099], ["Si", 0.6635, 0.8299, 0.6091], ["Si", 0.4985, 0.9956, 0.6093], ["Si", 0.6662, 0.3298, 0.6097], ["Si", 0.8332, 0.6643, 0.6104], ["Si", 0.8333, 0.1642, 0.609], ["C", 0.1667, 0.6657, 0.5954], ["C", 0.3317, 0.9972, 0.5964], ["C", 0.1666, 0.165, 0.596], ["C", 0.3329, 0.4985, 0.5957], ["C", 0.4986, 0.8307, 0.595], ["C", 0.4995, 0.3311, 0.5961], ["C", 0.6665, 0.6643, 0.5961], ["C", 0.8328, 0.9967, 0.5958], ["C", 0.6653, 0.1634, 0.5956], ["C", 0.8333, 0.4979, 0.5962], ["C", 0.9998, 0.8308, 0.5962], ["C", 0.9999, 0.332, 0.5955], ["Si", 0.1666, 0.6667, 0.5536], ["Si", 0.3327, 0.9994, 0.554], ["Si", 0.1667, 0.1664, 0.5539], ["Si", 0.3332, 0.4997, 0.5537], ["Si", 0.4997, 0.8329, 0.5534], ["Si", 0.4997, 0.3329, 0.5539], ["Si", 0.6667, 0.6662, 0.5539], ["Si", 0.8333, 0.9992, 0.5538], ["Si", 0.6663, 0.166, 0.5537], ["Si", 0.8332, 0.4996, 0.5539], ["Si", 1.0, 0.8328, 0.554], ["Si", 0.0, 0.3332, 0.5536], ["C", 0.1667, 0.5, 0.5397], ["C", 0.3333, 0.8333, 0.5397], ["C", 0.1667, 1.0, 0.5397], ["C", 0.3333, 0.3333, 0.5397], ["C", 0.5, 0.6667, 0.5397], ["C", 0.5, 0.1667, 0.5397], ["C", 0.6667, 0.5, 0.5397], ["C", 0.8333, 0.8333, 0.5397], ["C", 0.6667, 1.0, 0.5397], ["C", 0.8333, 0.3333, 0.5397], ["C", 0.0, 0.6667, 0.5397], ["C", 0.0, 0.1667, 0.5397], ["Si", 0.1667, 0.5, 0.4976], ["Si", 0.3333, 0.8333, 0.4976], ["Si", 0.1667, 1.0, 0.4976], ["Si", 0.3333, 0.3333, 0.4976], ["Si", 0.5, 0.6667, 0.4976], ["Si", 0.5, 0.1667, 0.4976], ["Si", 0.6667, 0.5, 0.4976], ["Si", 0.8333, 0.8333, 0.4976], ["Si", 0.6667, 1.0, 0.4976], ["Si", 0.8333, 0.3333, 0.4976], ["Si", 0.0, 0.6667, 0.4976], ["Si", 0.0, 0.1667, 0.4976], ["C", 0.1667, 0.6667, 0.4836], ["C", 0.3333, 0.0, 0.4836], ["C", 0.1667, 0.1667, 0.4836], ["C", 0.3333, 0.5, 0.4836], ["C", 0.5, 0.8333, 0.4836], ["C", 0.5, 0.3333, 0.4836], ["C", 0.6667, 0.6667, 0.4836], ["C", 0.8333, 0.0, 0.4836], ["C", 0.6667, 0.1667, 0.4836], ["C", 0.8333, 0.5, 0.4836], ["C", 0.0, 0.8333, 0.4836], ["C", 0.0, 0.3333, 0.4836], ["Si", 0.1667, 0.6667, 0.4416], ["Si", 0.3333, 0.0, 0.4416], ["Si", 0.1667, 0.1667, 0.4416], ["Si", 0.3333, 0.5, 0.4416], ["Si", 0.5, 0.8333, 0.4416], ["Si", 0.5, 0.3333, 0.4416], ["Si", 0.6667, 0.6667, 0.4416], ["Si", 0.8333, 0.0, 0.4416], ["Si", 0.6667, 0.1667, 0.4416], ["Si", 0.8333, 0.5, 0.4416], ["Si", 0.0, 0.8333, 0.4416], ["Si", 0.0, 0.3333, 0.4416], ["C", 1.0, 0.5, 0.4277], ["C", 0.1667, 0.8333, 0.4277], ["C", 0.0, 0.0, 0.4277], ["C", 0.1667, 0.3333, 0.4277], ["C", 0.3333, 0.6667, 0.4277], ["C", 0.3333, 0.1667, 0.4277], ["C", 0.5, 0.5, 0.4277], ["C", 0.6667, 0.8333, 0.4277], ["C", 0.5, 1.0, 0.4277], ["C", 0.6667, 0.3333, 0.4277], ["C", 0.8333, 0.6667, 0.4277], ["C", 0.8333, 0.1667, 0.4277], ["Si", 1.0, 0.5, 0.3856], ["Si", 0.1667, 0.8333, 0.3856], ["Si", 0.0, 0.0, 0.3856], ["Si", 0.1667, 0.3333, 0.3856], ["Si", 0.3333, 0.6667, 0.3856], ["Si", 0.3333, 0.1667, 0.3856], ["Si", 0.5, 0.5, 0.3856], ["Si", 0.6667, 0.8333, 0.3856], ["Si", 0.5, 1.0, 0.3856], ["Si", 0.6667, 0.3333, 0.3856], ["Si", 0.8333, 0.6667, 0.3856], ["Si", 0.8333, 0.1667, 0.3856], ["C", 0.1667, 0.6667, 0.3716], ["C", 0.3333, 0.0, 0.3716], ["C", 0.1667, 0.1667, 0.3716], ["C", 0.3333, 0.5, 0.3716], ["C", 0.5, 0.8333, 0.3716], ["C", 0.5, 0.3333, 0.3716], ["C", 0.6667, 0.6667, 0.3716], ["C", 0.8333, 0.0, 0.3716], ["C", 0.6667, 0.1667, 0.3716], ["C", 0.8333, 0.5, 0.3716], ["C", 0.0, 0.8333, 0.3716], ["C", 0.0, 0.3333, 0.3716], ["H", 0.1667, 0.6667, 0.3477], ["H", 0.3333, 0.0, 0.3477], ["H", 0.1667, 0.1667, 0.3477], ["H", 0.3333, 0.5, 0.3477], ["H", 0.5, 0.8333, 0.3477], ["H", 0.5, 0.3333, 0.3477], ["H", 0.6667, 0.6667, 0.3477], ["H", 0.8333, 0.0, 0.3477], ["H", 0.6667, 0.1667, 0.3477], ["H", 0.8333, 0.5, 0.3477], ["H", 0.0, 0.8333, 0.3477], ["H", 0.0, 0.3333, 0.3477], ["Si", 0.9992, 0.5025, 0.9991], ["Si", 0.1716, 0.8405, 0.0002], ["Si", 0.9967, 0.9958, 0.0007], ["Si", 0.1694, 0.3345, 0.001], ["Si", 0.3358, 0.6666, 0.9999], ["Si", 0.3338, 0.168, 0.0021], ["Si", 0.4958, 0.4991, 0.9999], ["Si", 0.6657, 0.835, 0.0001], ["Si", 0.5039, 0.0022, 0.0007], ["Si", 0.6642, 0.3386, 0.9991], ["Si", 0.8311, 0.6692, 0.9981], ["Si", 0.833, 0.1713, 0.9988], ["C", 0.1676, 0.6695, 0.0128], ["C", 0.3369, 0.0031, 0.0146], ["C", 0.1647, 0.1644, 0.0144], ["C", 0.3329, 0.501, 0.0148], ["C", 0.5006, 0.8346, 0.0141], ["C", 0.4988, 0.3351, 0.0145], ["C", 0.6648, 0.6672, 0.0132], ["C", 0.8325, 0.0032, 0.0136], ["C", 0.6681, 0.1713, 0.0133], ["C", 0.8332, 0.5035, 0.013], ["C", 0.0004, 0.8319, 0.0135], ["C", 0.0009, 0.3357, 0.0129], ["Si", 0.1664, 0.6669, 0.0555], ["Si", 0.334, 0.0004, 0.0564], ["Si", 0.1661, 0.1659, 0.0563], ["Si", 0.3334, 0.5003, 0.0562], ["Si", 0.5002, 0.8333, 0.056], ["Si", 0.5001, 0.3338, 0.0562], ["Si", 0.6661, 0.6664, 0.0556], ["Si", 0.8329, 0.0009, 0.0558], ["Si", 0.6672, 0.1677, 0.0557], ["Si", 0.8333, 0.501, 0.0554], ["Si", 0.9998, 0.8323, 0.0558], ["Si", 0.9998, 0.3336, 0.0556], ["C", 0.1667, 0.5, 0.0699], ["C", 0.3333, 0.8333, 0.0699], ["C", 0.1667, 1.0, 0.0699], ["C", 0.3333, 0.3333, 0.0699], ["C", 0.5, 0.6667, 0.0699], ["C", 0.5, 0.1667, 0.0699], ["C", 0.6667, 0.5, 0.0699], ["C", 0.8333, 0.8333, 0.0699], ["C", 0.6667, 1.0, 0.0699], ["C", 0.8333, 0.3333, 0.0699], ["C", 0.0, 0.6667, 0.0699], ["C", 0.0, 0.1667, 0.0699], ["Si", 0.1667, 0.5, 0.112], ["Si", 0.3333, 0.8333, 0.112], ["Si", 0.1667, 1.0, 0.112], ["Si", 0.3333, 0.3333, 0.112], ["Si", 0.5, 0.6667, 0.112], ["Si", 0.5, 0.1667, 0.112], ["Si", 0.6667, 0.5, 0.112], ["Si", 0.8333, 0.8333, 0.112], ["Si", 0.6667, 1.0, 0.112], ["Si", 0.8333, 0.3333, 0.112], ["Si", 0.0, 0.6667, 0.112], ["Si", 0.0, 0.1667, 0.112], ["C", 0.1667, 0.6667, 0.1261], ["C", 0.3333, 0.0, 0.1261], ["C", 0.1667, 0.1667, 0.1261], ["C", 0.3333, 0.5, 0.1261], ["C", 0.5, 0.8333, 0.1261], ["C", 0.5, 0.3333, 0.1261], ["C", 0.6667, 0.6667, 0.1261], ["C", 0.8333, 0.0, 0.1261], ["C", 0.6667, 0.1667, 0.1261], ["C", 0.8333, 0.5, 0.1261], ["C", 0.0, 0.8333, 0.1261], ["C", 0.0, 0.3333, 0.1261], ["Si", 0.1667, 0.6667, 0.168], ["Si", 0.3333, 0.0, 0.168], ["Si", 0.1667, 0.1667, 0.168], ["Si", 0.3333, 0.5, 0.168], ["Si", 0.5, 0.8333, 0.168], ["Si", 0.5, 0.3333, 0.168], ["Si", 0.6667, 0.6667, 0.168], ["Si", 0.8333, 0.0, 0.168], ["Si", 0.6667, 0.1667, 0.168], ["Si", 0.8333, 0.5, 0.168], ["Si", 0.0, 0.8333, 0.168], ["Si", 0.0, 0.3333, 0.168], ["C", 1.0, 0.5, 0.1819], ["C", 0.1667, 0.8333, 0.1819], ["C", 0.0, 0.0, 0.1819], ["C", 0.1667, 0.3333, 0.1819], ["C", 0.3333, 0.6667, 0.1819], ["C", 0.3333, 0.1667, 0.1819], ["C", 0.5, 0.5, 0.1819], ["C", 0.6667, 0.8333, 0.1819], ["C", 0.5, 1.0, 0.1819], ["C", 0.6667, 0.3333, 0.1819], ["C", 0.8333, 0.6667, 0.1819], ["C", 0.8333, 0.1667, 0.1819], ["Si", 1.0, 0.5, 0.224], ["Si", 0.1667, 0.8333, 0.224], ["Si", 0.0, 0.0, 0.224], ["Si", 0.1667, 0.3333, 0.224], ["Si", 0.3333, 0.6667, 0.224], ["Si", 0.3333, 0.1667, 0.224], ["Si", 0.5, 0.5, 0.224], ["Si", 0.6667, 0.8333, 0.224], ["Si", 0.5, 1.0, 0.224], ["Si", 0.6667, 0.3333, 0.224], ["Si", 0.8333, 0.6667, 0.224], ["Si", 0.8333, 0.1667, 0.224], ["C", 0.1667, 0.6667, 0.2381], ["C", 0.3333, 0.0, 0.2381], ["C", 0.1667, 0.1667, 0.2381], ["C", 0.3333, 0.5, 0.2381], ["C", 0.5, 0.8333, 0.2381], ["C", 0.5, 0.3333, 0.2381], ["C", 0.6667, 0.6667, 0.2381], ["C", 0.8333, 0.0, 0.2381], ["C", 0.6667, 0.1667, 0.2381], ["C", 0.8333, 0.5, 0.2381], ["C", 0.0, 0.8333, 0.2381], ["C", 0.0, 0.3333, 0.2381], ["H", 0.1667, 0.6667, 0.2619], ["H", 0.3333, 0.0, 0.2619], ["H", 0.1667, 0.1667, 0.2619], ["H", 0.3333, 0.5, 0.2619], ["H", 0.5, 0.8333, 0.2619], ["H", 0.5, 0.3333, 0.2619], ["H", 0.6667, 0.6667, 0.2619], ["H", 0.8333, 0.0, 0.2619], ["H", 0.6667, 0.1667, 0.2619], ["H", 0.8333, 0.5, 0.2619], ["H", 0.0, 0.8333, 0.2619], ["H", 0.0, 0.3333, 0.2619], ["O", 0.7497, 0.8338, 0.7997], ["O", 0.6525, 0.9831, 0.6911], ["Al", 0.4995, 0.8306, 0.6706], ["O", 0.1045, 0.7125, 0.8079], ["Al", 0.8574, 0.4487, 0.8699], ["Al", 0.6764, 0.8095, 0.8816], ["Mg", 0.0252, 0.3304, 0.8334], ["O", 0.8338, 0.1808, 0.9611], ["O", 0.1778, 0.0238, 0.7], ["O", 0.4961, 0.9854, 0.646], ["Mg", 0.1653, 0.8286, 0.7633], ["Mg", 0.8159, 0.3122, 0.7734], ["O", 0.8382, 0.8426, 0.6956], ["Al", 0.8166, 0.8382, 0.9419], ["Mg", 0.4996, 0.3283, 0.6692], ["O", 0.6571, 0.2782, 0.8019], ["Al", 0.6721, 0.1799, 0.8313], ["Mg", 0.646, 0.5132, 0.9332], ["O", 0.016, 0.3395, 0.7403], ["Al", 0.2799, 0.3257, 0.8878], ["O", 0.8563, 0.4714, 0.7457], ["Mg", 0.6654, 0.1565, 0.6701], ["Mg", 0.5, 0.2995, 0.7868], ["O", 0.219, 0.919, 0.8567], ["Mg", 0.5167, 0.25, 0.891], ["Mg", 0.6753, 0.3466, 0.7245], ["O", 0.342, 0.0107, 0.7484], ["O", 0.3063, 0.5063, 0.8963], ["O", 0.4489, 0.368, 0.9133], ["Al", 0.0171, 0.5194, 0.7262], ["Al", 0.8524, 0.1787, 0.7234], ["O", 0.9792, 0.9784, 0.9647], ["Mg", 0.1838, 0.5691, 0.7877], ["O", 0.166, 0.5137, 0.6949], ["O", 0.5065, 0.8687, 0.7431], ["Mg", 0.0102, 0.1551, 0.9442], ["O", 0.8212, 0.5467, 0.8437], ["Mg", 0.436, 0.6795, 0.926], ["Al", 0.3261, 0.3108, 0.9442], ["O", 0.8576, 0.0018, 0.9189], ["Mg", 0.3259, 0.9885, 0.6734], ["O", 0.1674, 0.3337, 0.6461], ["Al", 0.813, 0.7631, 0.7718], ["O", 0.6647, 0.3242, 0.6463], ["Mg", 0.6728, 0.6643, 0.6725], ["O", 0.4816, 0.3122, 0.7439], ["O", 0.0568, 0.571, 0.8684], ["O", 0.8295, 0.9401, 0.8597], ["O", 0.1755, 0.1775, 0.749], ["O", 0.8338, 0.6623, 0.6471], ["O", 0.3281, 0.5004, 0.7467], ["O", 0.477, 0.4801, 0.9635], ["O", 0.5007, 0.6776, 0.6939], ["O", 0.6515, 0.8261, 0.6458], ["O", 0.0061, 0.121, 0.8084], ["Mg", 0.8214, 0.3597, 0.9417], ["Mg", 0.4102, 0.9156, 0.8846], ["Al", 0.1838, 0.3397, 0.7298], ["O", 0.3362, 0.1639, 0.9645], ["Mg", 0.8327, 0.9959, 0.6691], ["O", 0.2435, 0.4853, 0.8241], ["Mg", 0.0005, 0.3322, 0.6701], ["O", 0.1732, 0.2026, 0.9167], ["Al", 0.5072, 0.0275, 0.7311], ["O", 0.7537, 0.4021, 0.9034], ["O", 0.1643, 0.6532, 0.7493], ["O", 0.3097, 0.3342, 0.6996], ["O", 0.8078, 0.6224, 0.7915], ["O", 0.0152, 0.6445, 0.6948], ["O", 0.3327, 0.1624, 0.6471], ["Al", 0.2246, 0.6015, 0.8835], ["O", 0.8283, 0.0184, 0.7431], ["O", 0.3234, 0.7337, 0.8541], ["Mg", 0.6105, 0.9029, 0.7814], ["O", 0.1627, 0.8195, 0.6476], ["O", 0.3357, 0.6639, 0.9639], ["O", 0.4877, 0.1408, 0.6995], ["O", 0.8352, 0.1639, 0.6452], ["O", 0.8291, 0.2831, 0.8546], ["Al", 0.332, 0.0927, 0.8425], ["Mg", 0.34, 0.6855, 0.7256], ["Mg", 0.6709, 0.9962, 0.9366], ["O", 0.3353, 0.8128, 0.6904], ["Mg", 0.4791, 0.5858, 0.7768], ["O", 0.6863, 0.1688, 0.7424], ["O", 0.3622, 0.253, 0.8616], ["O", 0.8319, 0.3123, 0.6948], ["Mg", 0.99, 0.0026, 0.7241], ["O", 0.9987, 0.5067, 0.9622], ["O", 0.1797, 0.3209, 0.9649], ["Al", 0.831, 0.9891, 0.8219], ["O", 0.011, 0.8988, 0.766], ["O", 0.2005, 0.8619, 0.9632], ["Mg", 0.9959, 0.8205, 0.6756], ["Mg", 0.5086, 0.4965, 0.7232], ["Mg", 0.6755, 0.6006, 0.8267], ["O", 0.4356, 0.7224, 0.7969], ["Mg", 0.1629, 0.167, 0.6714], ["O", 0.2696, 0.7314, 0.9107], ["Al", 0.4101, 0.6535, 0.8327], ["Mg", 0.3316, 0.5011, 0.671], ["Mg", 0.2929, 0.3275, 0.8268], ["O", 0.9929, 0.1673, 0.6964], ["O", 0.5664, 0.6813, 0.8529], ["O", 0.7051, 0.7132, 0.9122], ["Mg", 0.8316, 0.4937, 0.6723], ["O", 0.7054, 0.0491, 0.8148], ["O", 0.0031, 0.9974, 0.6465], ["O", 0.495, 0.4952, 0.6464], ["O", 0.4192, 0.0637, 0.9118], ["Al", 0.1098, 0.0796, 0.7839], ["O", 0.5644, 0.8669, 0.9014], ["O", 0.1228, 0.264, 0.8628], ["Mg", 0.669, 0.8456, 0.7219], ["O", 0.6696, 0.8418, 0.9632], ["O", 0.5043, 0.005, 0.9639], ["O", 0.6644, 0.3538, 0.9632], ["Al", 0.3239, 0.1495, 0.7279], ["O", 0.4866, 0.4576, 0.8071], ["O", 0.5068, 0.1112, 0.8525], ["O", 0.651, 0.6819, 0.7493], ["O", 0.3322, 0.6698, 0.6458], ["O", 0.2769, 0.1355, 0.8067], ["O", 0.0137, 0.5076, 0.646], ["Al", 0.1615, 0.745, 0.8447], ["Mg", 0.991, 0.0846, 0.884], ["Al", 0.1677, 0.664, 0.6718], ["O", 0.6502, 0.4806, 0.6948], ["Al", 0.3596, 0.021, 0.9474], ["O", 0.9708, 0.4324, 0.8022], ["Mg", 0.1723, 0.6772, 0.9474], ["Al", 0.9129, 0.5621, 0.8082], ["O", 0.8189, 0.682, 0.9615]]}, "definitions": "The barrier for holes is the channel's valence edge less the insulator's, and that for electrons is the insulator's conduction edge less the channel's. By our own rule, the glass's valence edge passes over one filled level for every 20 anions, which in oxides usually puts it 0.2 to 0.7 eV under the highest, and with nitrogen can put it further. Its conduction edge passes over up to as many empty levels that are spread over fewer than ten atoms.", "run_times": ["r²SCAN and HSE06 on the channel's crystal (8 atoms): 8 s on 16 vCPUs (Intel Xeon).", "melt, quench and vibrations of the glass with PET-MAD, 6 runs (132 atoms): 1,480 to 3,333 s each on 4 vCPUs (AMD EPYC, Intel Xeon).", "r²SCAN relaxation of the glass in the DFT code, 6 runs (132 atoms): 103 to 296 s each on 16 vCPUs (AMD EPYC).", "levels of the glass in the DFT code, once with HSE06 and twice with dielectric-dependent PBE0, 6 runs (132 atoms): 271 to 443 s each on 16 vCPUs (AMD EPYC).", "melt and quench of the insulator on the channel with PET-MAD, 10 runs (301 atoms): 919 to 1,281 s each on 16 vCPUs (AMD EPYC, Intel Xeon).", "r²SCAN relaxation of the stack in the DFT code, 10 runs (397 atoms): 138 to 260 s each on 16 vCPUs (AMD EPYC, Intel Xeon)."]}